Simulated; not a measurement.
{"formula": "SrCaFe2As2F2", "space_group": "P4mm", "property": "Bader charges", "method": {"name": "r²SCAN, with Bader's analysis of the density", "program": "our DFT code", "known_error": "In our tests on over 100 crystals, our DFT code's and VASP's mean charges of an element differed by 0.01 e in the median, and by about 0.3 e at most, in perchlorates, where our DFT code's match a calculation with all the electrons."}, "notes": ["A Bader charge is not an oxidation state: in a salt it's usually smaller, and in an alloy it also counts how the atoms share the space.", "Our own script averages the atoms' charges, and gives any maximum of the density on a bond between two like atoms of a non-metal or metalloid to those atoms.", "The remaining notes are on the crystal's structure and ground state.", "In square sheets of Fe in tetrahedra, r²SCAN gives moments that are too large, and often a gap. Real crystals with such sheets are mostly metals, with smaller moments or, as in FeSe and LiFeAs, no magnetic order.", "r²SCAN can choose the wrong magnetic order, or give one to a crystal that really has none."], "caution": "The crystal's structure or ground state is in some doubt; see the notes after the results.", "structure": {"cell": {"a": 3.978, "c": 8.791}, "sites": [["Sr", "1a", 0, 0, 0], ["Ca", "1b", 0.5, 0.5, 0.3082], ["Fe", "2c", 0.5, 0, 0.6487], ["As", "1a", 0, 0, 0.488], ["As", "1b", 0.5, 0.5, 0.811], ["F", "2c", 0.5, 0, 0.1664]], "relaxed_in": "r²SCAN", "starting_structure": "a calculated one from the Open Quantum Materials Database"}, "values": {"mean_charges_e": {"Sr": 1.58, "Ca": 1.6, "Fe": 0.5, "As": -1.23, "F": -0.86}, "mean_basin_volumes_Å3": {"Sr": 16.9, "Ca": 12.7, "Fe": 13.3, "As": 27.8, "F": 13.7}}, "ground_state": {"method": "r²SCAN", "program": "our DFT code", "energy_above_hull_meV_per_atom": 4, "magnetic_order": "antiferromagnetic"}, "notes_on_the_results": {"notes": ["The remaining notes are on the crystal's structure and ground state.", "In its magnetic order, a distortion strains the crystal by up to 1.5%, which is averaged out in the structure that is given."]}, "run_times": {"this_property": ["Our DFT code, r²SCAN single point with Bader charges (16 atoms, 147 k-points, spin-polarised): 51 s on 16 vCPUs (AMD EPYC)."]}}